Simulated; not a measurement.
{"formula": "Ta2C", "space_group": "P-3m1", "property": "relaxed structure and ground state", "method": {"name": "BEEF-vdW", "program": "VASP 6.6.1", "in_general": "The crystal is relaxed with density functional theory in VASP, a plane-wave PAW code, using BEEF-vdW, a nonlocal van der Waals functional that was trained on molecules, solids and surfaces, with spin. DFT starts from a learned potential's guess (PET-MAD or PET-OMat) where that lies near the starting structure, and from the starting structure too where the guess goes far. A few collinear magnetic orders are tried wherever a moment survives, and the relaxation keeps the starting symmetry unless such an order lowers it. All this is at 0 K, for perfectly ordered crystals, without zero-point energy, spin–orbit coupling or a Hubbard U. VASP gives the energies, forces and stresses, and our own optimiser moves the atoms and the cell, with the stress corrected for the finite cutoff."}, "values": {"volume_Å3_per_atom": 13.94, "density_g_per_cm3": 14.85, "formation_energy_eV_per_atom": -0.597, "band_gap_eV": 0.0, "magnetic_order": "none"}, "structure": {"cell": {"a": 3.12, "c": 4.962}, "sites": [["Ta", "2d", "1/3", "2/3", 0.2536], ["C", "1a", 0, 0, 0]], "relaxed_in": "BEEF-vdW", "starting_structure": "a measured one from the Crystallography Open Database", "before_relaxation": {"space_group": "P-3m1", "cell": {"a": 3.106, "c": 4.946}, "sites": [["Ta", "2d", "1/3", "2/3", 0.252], ["C", "1a", 0, 0, 0]]}}, "measured": ["Measured at an unlisted temperature: a = 3.106 Å and c = 4.946 Å (Zeitschrift für Kristallographie - New Crystal Structures 216, 329, 2001; COD 8101059). The relaxed volume is 1.2% larger. In the measured cell, the relaxed fractional coordinates put every atom within 0.01 Å of its measured place."], "notes_on_the_results": {"notes": ["Relaxed Ta₂C: space group P-3m1, 3 atoms in the primitive cell, 13.94 Å³ per atom, 14.85 g/cm³", "Neighbours: Ta has 3 C at 2.20 Å and 12 Ta (3 at 3.04, 3 at 3.10 and 6 at 3.12 Å). C has 6 Ta at 2.20 Å [CTa₆ octahedron].", "Formation energy: −0.597 eV per atom, from bcc Ta (space group Im-3m) and graphite (space group P6_3/mmc).", "Magnetism: no moments. No lower state came from starting with parallel spins.", "Band gap (BEEF-vdW): none, so it is a metal. Its electrons could fill whole bands, but these overlap the next by at least 0.76 eV. The density of states at the Fermi level, averaged over about 0.1 eV, is 0.23 per eV per atom."]}, "run_times": {"this_calculation": ["VASP, BEEF-vdW single point, 3 runs (3 atoms, light settings): from 21 s (144 k-points, spin-polarised) to 33 s (700 k-points, spin-polarised) on 16 vCPUs (AMD EPYC), summing to 78 s.", "The learned potential PET-OMat, finite-difference Hessian to precondition DFT's relaxation, 2 runs (3 atoms): 10 to 11 s each on 4 vCPUs (Intel Xeon).", "VASP, BEEF-vdW relaxation, 2 runs (3 atoms): 88 s (450 k-points, 4 steps) and 3.5 min (3,179 k-points, 3 steps) on 16 vCPUs (AMD EPYC).", "VASP, BEEF-vdW single point with band energies (3 atoms, 1,352 k-points, bands at 323 k-points): 64 s on 16 vCPUs (Intel Xeon).", "Together these used 2.0 vCPU-hours."]}}